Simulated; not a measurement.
{"material": "amorphous SiO₂/largely crystalline HfO₂ with an oxide layer of Hg, at 10.9×10¹⁴ cations/cm²", "family": "thinner and thicker dipole layers between amorphous silica and largely crystalline hafnia", "design": {"dopant": "Hg", "codopant": null, "share": 50, "cations": 12}, "added_cations_1e14_per_cm2": {"Hg": 10.88}, "method": "Learned potentials made this structure. NEP89 quenched the two films, and PET-MAD relaxed them, and then, with every mass set to 25 u, melted the middle of the stack at 5000 K, held it at 3200 K for 4.5 ps, cooled it to 1400 K in 9 ps and then to 100 K, and relaxed it. r²SCAN at 500 eV (PAW, Γ point, dipole correction) then relaxed it for up to 12 steps, towards 0.12 eV/Å. Atoms tagged 0 stayed where the potentials put them, and those tagged 2 moved as one body. The undoped stacks' and crystalline oxides' values were calculated beforehand in the DFT code, with the same PAW files. A threshold shift is the vacuum step of a blank, which is the same stack with a layer of HfO₂, less this stack's. The blank's layer has as many cations as this one. What HSE06 adds to the blank is taken from a blank with eight. No cell was tested for whether bonds still join the silica to the hafnia.", "check_against_measurements": "At this dose the method failed its check. With La, Al and Y, mean shifts from the blank were 0.37 V off, where predicting no shift gives 0.29, though the three came out in the measured order. From the stack with no layer, which wasn't the check's zero, they were 0.20 V off. The measured values were interpolated or scaled from other doses, and the other elements and quantities are unchecked at this one. No measured shift was compared for Hg.", "limits": "There is no silicon channel, gate metal or fixed charge, and the layer was put at the interface by hand. The potentials have no explicit long-range electrostatics. PET-MAD's energies favour large dipoles more than r²SCAN's do, so it probably exaggerates differences between layers. The slab's free faces can set its gap. The melt's height is fixed by an assumed volume for each oxide, which the added thickness mostly repeats.", "note": "This is one small glass. Its step scatters from glass to glass by 0.6 to 1.2 V, depending on the layer, so only the mean of many is a prediction. A state's shares are as the DFT code divides it among the atoms, and another division would give other shares.", "zero_of_the_shifts": "The blank only adds HfO₂ to HfO₂, which should shift nothing, yet its vacuum step lies 0.41 ± 0.05 V from that of the stack with no layer, for an unknown cause. So the zero of these shifts is unsure by about that much, and those from the blank were mostly more negative than the measured ones.", "left_out_of_the_mean_because": "the gap was under 0.2 eV", "r2SCAN": {"vacuum_step_hafnia_less_silica_eV": -0.481, "slab_gap_eV": 0.057, "highest_filled_state_shares": {"O": 0.85, "Si": 0.0, "Hf": 0.02, "Hg": 0.12}, "lowest_empty_state_shares": {"O": 0.84, "Si": 0.0, "Hf": 0.03, "Hg": 0.13}, "threshold_shift_V": -0.977, "largest_force_left_eV_per_angstrom": 0.079, "dopants": {"Hg": {"effective_coordination_number": 2.42, "oxygen_bond_angstrom": 2.097, "share_of_its_oxygens_on_Si": 0.33, "share_of_its_oxygens_on_Hf": 0.58}}, "Si_O_Si_bridges": 43, "oxygens_on_one_Si": 10, "O_O_bonds": 0}, "structure_from_the_learned_potentials": {"cell_angstrom": [10.5, 10.5, 30.0], "elements": "O O O O O O O O O Si O O Si Si O Si Si Si O O O O O O O Si O O O O O Si O O O O O O O O O O Si Si Si O Si O O O Si O O O Si Si O O Si Si Si O Si O Si Si O O Si O Si Si O Hf O O O O O O O Hf Hf O O O Hf Hf O Hf O O O Hf Hf O Hf O O O Hf O O O O O O Hf O O O O Hf O O Hf O Hf Hf O O O O Hf O Hf O O O O O Hf O Hf Hf O Hf Hf O Hf O Hf O O Hg Hg Hg Hg O O Hg O Hg Hg O O O O Hg O Hg O Hg Hg O O Hg O", "tags": "100100010010101110101101110110001101111000110010000000101110111110110000222121121221112121122211111112121211212221111122122112111222221221222122111111111111111111111111", "positions_angstrom": [[1.346, 0.25, 10.008], [7.977, 2.748, 6.735], [0.426, 9.484, 7.318], [1.379, 8.233, 10.562], [2.584, 2.646, 5.608], [4.185, 0.449, 6.069], [9.515, 9.741, 5.131], [1.606, 5.711, 9.72], [2.039, 4.202, 7.634], [7.746, 1.691, 7.931], [10.48, 9.914, 12.074], [6.371, 1.012, 7.474], [2.474, 1.202, 9.358], [0.568, 9.525, 5.691], [6.212, 4.03, 13.005], [5.304, 5.103, 9.572], [1.601, 6.71, 10.999], [9.56, 9.828, 8.105], [6.354, 10.241, 10.142], [1.297, 8.131, 5.194], [8.604, 5.996, 10.079], [2.308, 2.636, 10.058], [8.597, 4.931, 5.494], [8.229, 8.851, 13.041], [7.502, 2.062, 9.506], [2.865, 2.767, 14.249], [0.085, 3.268, 6.106], [8.443, 6.249, 12.776], [5.571, 6.376, 10.544], [8.351, 9.051, 7.35], [9.152, 0.88, 7.935], [5.559, 10.349, 6.727], [6.905, 9.025, 17.276], [0.303, 6.173, 11.77], [2.138, 6.81, 7.37], [3.96, 0.591, 9.59], [9.676, 9.362, 9.636], [5.926, 1.815, 11.696], [3.818, 2.984, 12.898], [9.245, 4.48, 8.078], [2.243, 1.184, 7.76], [7.773, 6.522, 7.445], [9.272, 5.589, 11.547], [4.554, 7.357, 11.364], [9.147, 3.828, 6.57], [1.614, 5.299, 5.311], [5.146, 3.208, 12.025], [8.038, 7.598, 5.108], [1.598, 0.23, 5.358], [6.657, 4.666, 8.705], [1.607, 3.85, 6.116], [4.051, 5.562, 8.628], [10.165, 6.702, 6.474], [6.602, 9.758, 5.587], [7.01, 1.099, 10.724], [1.216, 6.734, 6.035], [1.413, 3.46, 13.858], [7.943, 7.309, 15.222], [4.932, 9.801, 9.499], [2.69, 1.112, 6.191], [8.74, 7.479, 13.847], [3.09, 6.636, 11.653], [9.027, 10.223, 12.729], [4.289, 8.634, 10.399], [0.481, 9.549, 10.592], [8.066, 5.465, 8.625], [4.894, 3.907, 10.589], [8.244, 0.656, 11.65], [8.619, 6.443, 6.072], [5.19, 9.317, 7.959], [2.451, 5.576, 8.382], [8.099, 9.102, 5.738], [5.584, 3.953, 23.074], [4.114, 7.454, 24.462], [2.818, 2.207, 24.837], [6.994, 5.681, 21.253], [5.26, 9.204, 24.887], [6.955, 9.209, 21.215], [6.663, 5.649, 17.265], [8.113, 3.955, 22.884], [10.04, 3.829, 19.116], [6.7, 5.704, 23.365], [1.449, 2.207, 23.362], [9.452, 9.154, 21.132], [4.806, 3.724, 20.607], [4.96, 3.77, 18.071], [1.451, 9.206, 23.359], [0.326, 5.673, 18.731], [0.012, 2.204, 24.888], [2.848, 0.379, 20.665], [10.334, 7.716, 14.055], [2.819, 9.208, 24.834], [2.817, 5.71, 24.836], [4.114, 0.454, 24.464], [8.6, 3.969, 20.752], [9.277, 7.868, 18.835], [5.752, 2.367, 19.485], [5.904, 0.486, 14.899], [2.229, 4.415, 18.88], [3.951, 9.089, 20.314], [7.924, 7.195, 17.326], [2.864, 7.456, 22.877], [1.611, 9.192, 21.256], [5.258, 5.703, 24.887], [5.229, 7.685, 12.779], [8.068, 5.706, 24.841], [6.933, 0.777, 19.072], [8.228, 0.469, 20.688], [0.334, 3.956, 23.075], [8.431, 2.238, 16.045], [0.335, 7.456, 23.074], [0.012, 9.205, 24.887], [9.364, 7.455, 24.467], [9.161, 0.578, 14.092], [9.5, 5.832, 20.492], [2.905, 4.122, 20.765], [1.67, 5.695, 21.282], [2.811, 7.43, 20.713], [4.112, 3.953, 24.465], [8.114, 0.455, 22.882], [6.85, 7.163, 19.209], [8.07, 2.207, 24.842], [8.115, 7.454, 22.883], [3.449, 4.798, 17.135], [4.188, 6.038, 20.68], [6.701, 2.206, 23.367], [6.826, 2.092, 21.266], [2.031, 2.266, 21.197], [9.388, 3.967, 11.642], [2.863, 0.456, 22.878], [5.586, 0.456, 23.075], [9.366, 0.454, 24.466], [0.335, 0.455, 23.071], [1.449, 5.707, 23.361], [5.711, 5.446, 19.398], [5.26, 2.204, 24.892], [6.702, 9.205, 23.364], [0.168, 9.176, 19.598], [5.588, 7.454, 23.074], [9.364, 3.955, 24.468], [8.069, 9.208, 24.84], [8.184, 7.454, 20.727], [2.861, 3.956, 22.88], [0.011, 5.706, 24.889], [7.704, 3.964, 16.834], [0.467, 2.025, 19.03], [0.593, 3.251, 10.855], [0.017, 2.055, 14.079], [3.935, 6.178, 15.571], [4.176, 1.189, 19.513], [5.659, 9.384, 13.766], [9.37, 2.121, 21.007], [3.374, 10.293, 15.74], [7.784, 0.372, 16.869], [7.24, 3.915, 19.302], [1.549, 0.225, 19.127], [9.472, 5.864, 17.279], [1.543, 5.601, 16.909], [6.957, 2.257, 14.293], [2.564, 1.186, 14.443], [0.759, 6.583, 15.393], [1.421, 7.462, 19.212], [4.009, 8.091, 16.894], [5.635, 9.309, 19.074], [4.245, 6.402, 18.18], [9.431, 0.147, 18.99], [5.219, 5.384, 14.285], [3.506, 3.452, 15.553]]}, "structure_after_r2SCAN": {"cell_angstrom": [10.5, 10.5, 30.0], "elements": "O O O O O O O O O Si O O Si Si O Si Si Si O O O O O O O Si O O O O O Si O O O O O O O O O O Si Si Si O Si O O O Si O O O Si Si O O Si Si Si O Si O Si Si O O Si O Si Si O Hf O O O O O O O Hf Hf O O O Hf Hf O Hf O O O Hf Hf O Hf O O O Hf O O O O O O Hf O O O O Hf O O Hf O Hf Hf O O O O Hf O Hf O O O O O Hf O Hf Hf O Hf Hf O Hf O Hf O O Hg Hg Hg Hg O O Hg O Hg Hg O O O O Hg O Hg O Hg Hg O O Hg O", "tags": "100100010010101110101101110110001101111000110010000000101110111110110000222121121221112121122211111112121211212221111122122112111222221221222122111111111111111111111111", "positions_angstrom": [[1.357, 0.231, 9.987], [7.977, 2.748, 6.735], [0.426, 9.484, 7.318], [1.363, 8.228, 10.61], [2.584, 2.646, 5.608], [4.185, 0.449, 6.069], [9.515, 9.741, 5.131], [1.603, 5.72, 9.715], [2.039, 4.202, 7.634], [7.746, 1.691, 7.931], [10.467, 9.969, 12.054], [6.371, 1.012, 7.474], [2.488, 1.185, 9.354], [0.568, 9.525, 5.691], [6.154, 4.025, 12.852], [5.298, 5.087, 9.551], [1.596, 6.698, 11.007], [9.56, 9.828, 8.105], [6.379, 10.206, 10.131], [1.297, 8.131, 5.194], [8.617, 6.014, 10.059], [2.324, 2.616, 10.054], [8.597, 4.931, 5.494], [8.189, 8.846, 12.888], [7.49, 2.062, 9.502], [2.736, 2.74, 14.066], [0.085, 3.268, 6.106], [8.422, 6.219, 12.723], [5.561, 6.314, 10.583], [8.351, 9.051, 7.35], [9.152, 0.88, 7.935], [5.559, 10.349, 6.727], [6.854, 9.209, 17.002], [0.304, 6.133, 11.77], [2.138, 6.81, 7.37], [3.97, 0.568, 9.593], [9.678, 9.355, 9.633], [5.849, 1.767, 11.637], [3.739, 2.987, 12.771], [9.245, 4.48, 8.078], [2.243, 1.184, 7.76], [7.773, 6.522, 7.445], [9.276, 5.562, 11.511], [4.553, 7.333, 11.364], [9.147, 3.828, 6.57], [1.614, 5.299, 5.311], [5.077, 3.173, 11.91], [8.038, 7.598, 5.108], [1.598, 0.23, 5.358], [6.657, 4.666, 8.705], [1.607, 3.85, 6.116], [4.051, 5.562, 8.628], [10.165, 6.702, 6.474], [6.602, 9.758, 5.587], [6.992, 1.086, 10.706], [1.216, 6.734, 6.035], [1.303, 3.461, 13.67], [7.886, 7.358, 15.084], [4.944, 9.782, 9.501], [2.69, 1.112, 6.191], [8.699, 7.5, 13.716], [3.087, 6.62, 11.659], [9.004, 10.231, 12.698], [4.308, 8.596, 10.382], [0.48, 9.555, 10.59], [8.066, 5.465, 8.625], [4.848, 3.84, 10.47], [8.218, 0.722, 11.674], [8.619, 6.443, 6.072], [5.19, 9.317, 7.959], [2.451, 5.576, 8.382], [8.099, 9.102, 5.738], [5.531, 4.112, 22.846], [4.062, 7.613, 24.233], [2.766, 2.366, 24.608], [6.965, 5.836, 21.012], [5.208, 9.362, 24.659], [6.908, 9.395, 20.965], [6.603, 5.793, 17.068], [8.061, 4.114, 22.656], [9.931, 3.925, 18.899], [6.648, 5.862, 23.137], [1.397, 2.366, 23.133], [9.435, 9.362, 20.903], [4.838, 3.879, 20.343], [4.947, 3.815, 17.8], [1.398, 9.364, 23.131], [0.449, 5.734, 18.695], [-0.041, 2.362, 24.66], [2.852, 0.517, 20.505], [10.281, 7.759, 13.963], [2.767, 9.367, 24.606], [2.765, 5.869, 24.607], [4.061, 0.613, 24.236], [8.498, 4.205, 20.546], [9.083, 8.318, 18.591], [5.756, 2.495, 19.217], [5.794, 0.54, 14.84], [2.164, 4.296, 18.707], [3.895, 9.206, 19.997], [7.837, 7.382, 17.141], [2.812, 7.614, 22.649], [1.595, 9.346, 21.016], [5.206, 5.862, 24.659], [5.228, 7.68, 12.776], [8.016, 5.866, 24.612], [6.984, 0.922, 18.832], [8.165, 0.621, 20.5], [0.281, 4.115, 22.847], [8.421, 2.436, 15.814], [0.282, 7.615, 22.846], [-0.04, 9.364, 24.659], [9.312, 7.614, 24.239], [9.132, 0.492, 14.112], [9.441, 6.051, 20.212], [2.951, 4.267, 20.598], [1.594, 5.817, 20.94], [2.777, 7.579, 20.505], [4.06, 4.112, 24.237], [8.062, 0.614, 22.654], [6.749, 7.333, 18.995], [8.018, 2.366, 24.614], [8.063, 7.613, 22.654], [3.377, 4.753, 16.911], [4.144, 6.165, 20.514], [6.649, 2.365, 23.139], [6.818, 2.258, 21.024], [2.005, 2.403, 20.959], [9.369, 3.944, 11.58], [2.811, 0.615, 22.65], [5.533, 0.615, 22.847], [9.314, 0.613, 24.237], [0.283, 0.614, 22.843], [1.397, 5.866, 23.133], [5.667, 5.585, 19.173], [5.208, 2.363, 24.663], [6.649, 9.364, 23.136], [0.158, 9.354, 19.386], [5.535, 7.613, 22.846], [9.311, 4.114, 24.24], [8.017, 9.367, 24.612], [8.085, 7.668, 20.518], [2.809, 4.115, 22.652], [-0.041, 5.865, 24.661], [7.617, 4.135, 16.555], [0.472, 2.215, 18.95], [0.598, 3.231, 10.829], [-0.116, 2.078, 14.013], [3.868, 6.131, 15.395], [4.212, 1.296, 19.386], [5.616, 9.403, 13.738], [9.326, 2.329, 20.76], [3.179, 10.254, 15.51], [7.82, 0.52, 16.605], [7.207, 4.082, 19.055], [1.521, 0.442, 18.94], [9.479, 6.194, 17.39], [1.46, 5.577, 16.784], [6.785, 2.287, 14.167], [2.42, 1.164, 14.224], [0.68, 6.605, 15.294], [1.338, 7.636, 18.987], [3.796, 8.094, 16.736], [5.534, 9.494, 18.71], [4.08, 6.403, 18.0], [9.502, 0.426, 18.731], [5.161, 5.353, 14.12], [3.359, 3.379, 15.403]]}, "run_times": ["melt and quench of 2 cells with the learned potential PET-MAD, 64 runs (168 atoms): 2,185 to 7,542 s each on 4 vCPUs (AMD EPYC, Intel Xeon).", "r²SCAN relaxation, 117 runs (168 atoms): 182 to 1,627 s each on 16 vCPUs (AMD EPYC, Intel Xeon).", "HSE06 single point, 3 runs (168 atoms): 560 to 1,955 s each on 16 vCPUs (AMD EPYC, Intel Xeon)."]}